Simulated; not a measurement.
{"material": "amorphous Hf₅₀Si₃₇La₁₃ oxynitride with 13% N", "family": "amorphous high-κ oxides", "design": {"base": "Hf", "second": "La", "second_percent": 13, "third": "Si", "third_percent": 37, "fourth": null, "fourth_percent": 0, "nitrogen": 13}, "nominal_atomic_percent": {"Hf": 17.75, "La": 4.62, "N": 8.39, "O": 56.12, "Si": 13.14}, "method": "One cell of this glass, which learned potentials quenched from the melt and DFT then relaxed. One cell's values scatter about the glass's. Springs kept the hot anions from pairing. So fast a quench leaves more disorder than a real glass has, and the composition may really crystallise or unmix. VASP then calculated the cells in r²SCAN+rVV10 at one k-point, without spin. A cell counts as relaxed if no force is over 0.15 eV/Å. A learned potential proposes how the ions follow a strain or a field, and directions in which it slides are pinned. That can leave one cell's modulus a fifth too high. The moduli are Voigt's averages, an upper bound. Neighbours are counted within 1.32 times the cation's usual distance to its three nearest anions, and their means are over the cations. The mean bond length averages each kind of bond's median. The formation energy is from the elements' crystals and molecules, whose runs had their own cutoff and k-meshes, with no correction. The electrons' responses are plain r²SCAN's. The spectrum is of independent electrons on a finer mesh, with the empty bands raised by HSE06's shift. Tauc's line is fitted where α is 30,000 to 200,000 per cm, and no gap is given where it ends well below the cells' lowest transitions. The index is at 633 nm, from ε∞ in a finite field, with that spectrum's dispersion.", "check_against_measurements": {"summary": "Against measurements on dense films and bulk glasses of oxides and oxynitrides, this method's mean error, and its root-mean-square error in a change, were: density 1% low and 5% (45 cases); Young's modulus 18% low and 21% (29 cases); index 1% high and 3% (34 cases); dielectric constant κ 3% low and 37% (76 cases); Tauc gap 13% low and 23% (31 cases, and 1 with no value). Over amorphous materials of all sorts, they were 1% high and 2% for 50 bond lengths, and 1% high and 13% for 53 coordination numbers. No formation energy or thermal conductivity was compared.", "properties": {"density": {"bar": "met", "least_change_taken_as_resolved": "12%"}, "Young's modulus": {"bar": "missed, with an error in a change of 21% (23% among films), against a bar of 11% and 64% for predicting no change", "least_change_taken_as_resolved": "26%"}, "refractive index": {"bar": "missed, with an error in a change of 4.1% among films, against a bar of 3.5% and 19% for predicting no change", "least_change_taken_as_resolved": "7%"}, "dielectric constant κ": {"bar": "missed, with an error in a change of 37% (45% among films), against a bar of 15% and 90% for predicting no change", "least_change_taken_as_resolved": "57%"}, "Tauc gap": {"bar": "missed, with an error in a change of 23%, against a bar of 9% and 39% for predicting no change", "least_change_taken_as_resolved": "26%"}, "mean bond length": {"bar": "missed, with an error in a change of 2.7% among films, against a bar of 2% and 22% for predicting no change", "least_change_taken_as_resolved": "4%"}, "mean coordination number": {"bar": "missed, with an error in a change of 13% (15% among films), against a bar of 10% and 69% for predicting no change", "least_change_taken_as_resolved": "17%"}}}, "atoms_in_the_cell": {"Hf": 17, "La": 4, "N": 8, "O": 54, "Si": 13}, "density_g_per_cm3": 6.692, "youngs_modulus_gpa": 112.706, "mean_coordination": 5.441, "mean_bond_length_angstrom": 2.057, "formation_energy_ev_per_atom": -3.137, "static_dielectric_constant": 14.598, "refractive_index": 1.978, "tauc_gap_ev": 4.528, "bulk_modulus_gpa": 94.475, "shear_modulus_gpa": 43.31, "electronic_dielectric_constant": 3.795, "hse06_gap_between_levels_at_gamma_ev": 3.59, "failures": [], "structure_from_the_learned_potential": {"cubic_cell_side_angstrom": 10.763, "positions_angstrom": {"Hf": [[0.598, 5.418, 5.332], [9.793, 2.724, 9.872], [9.695, 8.668, 5.555], [0.983, 7.933, 3.232], [2.887, 7.261, 7.898], [2.221, 2.157, 8.041], [8.401, 4.492, 5.197], [8.093, 7.696, 2.188], [2.504, 7.299, 0.384], [5.256, 8.233, 9.721], [3.859, 7.241, 4.272], [9.923, 2.0, 6.723], [6.986, 10.324, 0.406], [4.503, 1.509, 2.104], [8.189, 6.549, 10.055], [2.562, 4.507, 2.743], [4.244, 3.778, 5.281]], "La": [[2.688, 10.577, 10.246], [6.402, 6.978, 6.689], [8.51, 1.322, 3.038], [4.706, 4.798, 10.362]], "N": [[10.187, 3.818, 5.642], [3.146, 8.469, 9.566], [0.262, 2.565, 8.263], [9.458, 0.034, 7.742], [0.201, 8.529, 7.312], [2.495, 5.271, 0.728], [0.21, 1.115, 3.015], [3.921, 3.042, 3.26]], "O": [[5.309, 2.162, 5.856], [7.965, 2.254, 5.482], [2.847, 7.705, 2.465], [8.426, 2.584, 8.219], [0.778, 1.185, 5.749], [4.473, 5.967, 5.705], [7.053, 8.043, 0.428], [1.128, 6.986, 9.48], [9.049, 10.108, 1.049], [0.251, 1.444, 0.242], [0.728, 5.924, 3.272], [4.424, 5.671, 2.995], [0.075, 9.65, 9.809], [8.567, 3.959, 3.228], [0.015, 4.351, 10.401], [0.876, 9.543, 4.489], [0.913, 8.853, 1.284], [2.555, 0.978, 1.549], [5.052, 9.95, 0.084], [7.948, 4.512, 9.693], [7.33, 4.686, 7.018], [6.766, 1.045, 9.845], [9.564, 7.697, 0.471], [9.393, 6.45, 5.431], [6.831, 0.425, 7.144], [2.374, 4.643, 4.72], [9.481, 10.655, 4.839], [4.083, 1.189, 8.788], [9.363, 6.669, 8.488], [1.539, 0.106, 8.162], [6.221, 4.372, 4.52], [6.409, 4.33, 1.802], [4.526, 6.978, 0.367], [6.643, 0.24, 4.571], [7.964, 8.881, 6.534], [6.922, 9.285, 2.713], [3.068, 3.287, 6.778], [9.637, 8.164, 3.435], [5.854, 3.207, 8.723], [5.281, 8.594, 4.691], [2.064, 7.399, 5.03], [8.625, 2.888, 0.947], [4.783, 2.343, 0.219], [8.434, 5.719, 1.223], [6.915, 6.511, 3.326], [3.67, 5.74, 8.628], [6.537, 0.989, 1.811], [2.439, 3.199, 9.812], [1.031, 6.06, 7.207], [7.292, 9.356, 9.05], [1.337, 3.248, 1.614], [6.423, 6.575, 9.088], [4.744, 8.127, 7.636], [4.497, 10.539, 3.137]], "Si": [[7.364, 3.78, 8.36], [0.309, 0.313, 4.47], [5.387, 1.805, 9.543], [8.094, 4.202, 1.694], [10.256, 9.155, 0.462], [1.031, 1.592, 1.678], [5.793, 9.848, 3.763], [0.133, 7.037, 8.197], [0.126, 10.012, 8.193], [6.634, 1.314, 5.815], [1.529, 4.066, 0.075], [5.987, 5.186, 3.144], [7.9, 10.101, 7.724]]}}, "structure_relaxed_by_dft": {"cubic_cell_side_angstrom": 10.696, "positions_angstrom": {"Hf": [[0.627, 5.368, 5.342], [9.785, 2.372, 9.713], [9.699, 8.624, 5.577], [0.971, 7.898, 3.302], [2.738, 7.391, 7.811], [2.191, 2.069, 7.733], [8.28, 4.485, 5.032], [8.074, 7.587, 2.219], [2.417, 7.24, 0.381], [5.11, 8.233, 9.659], [3.809, 7.011, 4.33], [9.826, 1.99, 6.577], [6.927, 10.243, 0.452], [4.509, 1.508, 2.087], [8.033, 6.55, 10.018], [2.538, 4.573, 2.623], [4.242, 3.743, 5.172]], "La": [[2.677, 10.661, 10.171], [6.385, 7.082, 6.692], [8.516, 1.287, 3.048], [4.642, 4.773, 10.127]], "N": [[10.081, 3.785, 5.495], [3.025, 8.491, 9.536], [0.292, 2.516, 8.106], [9.381, 0.168, 8.036], [0.176, 8.481, 7.356], [2.43, 5.191, 0.594], [0.266, 1.118, 3.079], [3.8, 3.058, 3.178]], "O": [[5.162, 2.031, 5.735], [7.848, 2.279, 5.441], [2.761, 7.412, 2.512], [8.433, 2.716, 8.119], [1.055, 1.323, 5.785], [4.7, 5.82, 5.648], [6.961, 7.967, 0.495], [1.012, 6.939, 9.504], [8.998, 10.129, 1.074], [0.365, 1.271, 0.279], [0.597, 5.919, 3.305], [4.525, 5.646, 2.892], [0.15, 9.544, 9.845], [8.547, 3.8, 3.088], [10.651, 4.096, 10.256], [0.862, 9.515, 4.593], [0.903, 8.798, 1.398], [2.592, 0.915, 1.623], [4.984, 9.926, 0.141], [7.548, 4.593, 9.657], [7.274, 4.73, 6.89], [6.76, 1.028, 9.782], [9.461, 7.691, 0.529], [9.453, 6.518, 5.441], [6.801, 0.503, 7.166], [2.543, 4.964, 4.588], [9.589, 0.171, 5.139], [4.092, 1.12, 8.594], [9.195, 6.622, 8.44], [1.523, 0.052, 8.095], [6.213, 4.091, 4.341], [6.404, 4.278, 1.662], [4.424, 6.933, 0.335], [6.674, 0.123, 4.609], [8.014, 8.966, 6.568], [6.866, 9.162, 2.706], [2.952, 3.42, 6.611], [9.553, 8.261, 3.443], [5.796, 3.127, 8.516], [5.238, 8.423, 4.631], [2.046, 7.416, 5.149], [8.588, 2.781, 0.776], [4.726, 2.258, 0.147], [8.447, 5.648, 1.18], [7.116, 6.246, 3.452], [3.548, 5.837, 8.497], [6.535, 0.99, 1.851], [2.413, 3.047, 9.643], [0.953, 6.004, 7.221], [7.187, 9.286, 9.045], [1.345, 3.202, 1.57], [6.281, 6.647, 8.986], [4.6, 8.193, 7.534], [4.487, 10.497, 3.183]], "Si": [[7.281, 3.827, 8.254], [0.473, 0.409, 4.571], [5.367, 1.754, 9.394], [8.086, 4.096, 1.541], [10.2, 9.131, 0.553], [1.09, 1.557, 1.725], [5.753, 9.726, 3.772], [0.047, 6.962, 8.208], [0.106, 9.949, 8.258], [6.553, 1.285, 5.776], [1.498, 3.934, 10.658], [6.024, 5.056, 3.06], [7.854, 10.13, 7.806]]}}, "run_times": ["melt and quench on the learned potential PET-MAD-S 1.6 (with VASP's single points, to correct its pressure), 6 runs (96 to 104 atoms): 10,088 to 12,034 s each on 4 vCPUs (AMD EPYC).", "r²SCAN+rVV10 relaxation in VASP, 6 runs (96 to 104 atoms): 587 to 8,199 s each on 16 vCPUs (AMD EPYC, Intel Xeon).", "r²SCAN response to a field in VASP, 4 runs (96 to 104 atoms): 1,869 to 2,822 s each on 16 vCPUs (AMD EPYC).", "r²SCAN+rVV10 force constants in VASP, 4 runs (96 to 104 atoms): 515 to 1,777 s each on 16 vCPUs (AMD EPYC, Intel Xeon).", "r²SCAN+rVV10 elastic constants in VASP, 6 runs (96 to 104 atoms): 830 to 3,437 s each on 16 vCPUs (AMD EPYC, Intel Xeon).", "HSE06 levels in VASP, 4 runs (96 to 104 atoms): 299 to 462 s each on 16 vCPUs (AMD EPYC).", "r²SCAN optical spectrum in VASP, 4 runs (96 to 104 atoms): 870 to 1,578 s each on 16 vCPUs (AMD EPYC)."]}